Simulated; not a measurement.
{"formula": "BaMgF4", "space_group": "Cmc2_1", "property": "piezoelectric response", "method": {"name": "r²SCAN, from the Berry phases and stresses of strained cells, the Born charges and the vibrations at Γ, at 0 K", "program": "our DFT code", "known_error": "In our tests of r²SCAN on three crystals like wurtzite, d₃₃ was 2 to 20% from the measured one, and a soft crystal's coefficients, or those whose electrons' and atoms' parts largely cancel, can be much further off."}, "notes": ["The coefficients are the independent ones of one domain, in Voigt's notation, with x along a and y in the plane of a and b. e is for a held strain, and d for a free crystal.", "The remaining notes are on the crystal's structure and ground state.", "The gap of a halide in r²SCAN is typically 25 to 35% too narrow, by our tests."], "structure": {"cell": {"a": 4.124, "b": 14.477, "c": 5.819}, "sites": [["Ba", "4a", 0, 0.148, 0], ["Mg", "4a", 0, 0.4141, 0.0366], ["F", "4a", 0, 0.079, 0.5453], ["F", "4a", 0, 0.3039, 0.2337], ["F", "4a", 0, 0.333, 0.772], ["F", "4a", 0, 0.4753, 0.3462]], "relaxed_in": "r²SCAN", "starting_structure": "a measured one from the Crystallography Open Database"}, "values": {"largest_longitudinal_e_C_per_m2": 0.66, "largest_longitudinal_d_pC_per_N": 9.0, "largest_shear_d_pC_per_N": 21.9, "size_of_hydrostatic_d_pC_per_N": 6.5, "largest_longitudinal_g_mV_m_per_N": 113, "largest_thickness_coupling_k2_percent": 5.5, "largest_shear_thickness_coupling_k2_percent": null, "largest_clamped_film_e31f_C_per_m2": 0.82, "largest_harvesting_figure_GPa": 5.7, "e_C_per_m2": {"e15": 0.02, "e24": 0.55, "e31": -0.01, "e32": -0.26, "e33": -0.66}, "d_pC_per_N": {"d15": 0.4, "d24": 21.9, "d31": 4.8, "d32": -2.2, "d33": -9.0}, "elastic_constants_GPa": {"C11": 142, "C12": 35.0, "C13": 67.0, "C22": 81.2, "C23": 27.1, "C33": 102, "C44": 25.1, "C55": 56.1, "C66": 32.9}}, "ground_state": {"method": "r²SCAN", "program": "our DFT code", "energy_above_hull_meV_per_atom": 4, "magnetic_order": "none"}, "repeats": [{"of": "piezoelectricity", "report": ["Where the record gives no value, any figure that this repeat has for it isn't a value either.", "VASP relaxed the crystal again, and strained it with its atoms held, for the stress, the forces and the Berry phase in r²SCAN. Its vibrations at Γ and Born charges then give the atoms' shifts and what they add. The electronic permittivity, on which k² and g rest in part, is our DFT code's.", "Piezoelectric stress coefficients, with x along a and y in the plane of a and b: e₁₅ = 0.03, e₂₄ = 0.53, e₃₁ = −0.01, e₃₂ = −0.26 and e₃₃ = −0.66 C/m². Strain coefficients, for a free crystal: d₁₅ = 0.5, d₂₄ = 20.8, d₃₁ = 4.7, d₃₂ = −2.3 and d₃₃ = −8.9 pC/N.", "Elastic constants, with the atoms free and no field: C₁₁ = 143, C₁₂ = 34.9, C₁₃ = 67.6, C₂₂ = 82.5, C₂₃ = 26.9, C₃₃ = 103, C₄₄ = 25.4, C₅₅ = 56.9 and C₆₆ = 33.3 GPa.", "The longitudinal e is largest in size along c, at −0.66 C/m². Of that, −0.01 comes from the electrons with the atoms held, and −0.65 from the atoms' shifts, to which the vibration at 78 cm⁻¹ (78% Ba and 18% F, by kinetic energy) gives −0.33.", "A plate's most nearly longitudinal thickness vibration has a coupling k² of up to 5.4%, with the plate's normal along c. Along it, the static permittivity with the cell held is 8.2, and the stiffness against stretching is 103 GPa. A shear thickness vibration's k² is up to 7.5%, with the normal along b. Its motion is along (x, y, z) = (0.00, 0.00, 1.00), with an e of 0.53 C/m² in size and a stiffness at zero field of 25.4 GPa. The static permittivity along that normal is 15.2.", "In a film that its substrate holds in the plane, the transverse coefficient e₃₁,f, which is the charge on its faces for a stretch in the plane, is up to 0.79 C/m² in size, with the film's normal along (x, y, z) = (0.00, 0.85, 0.53). With that normal, e₃₁,f is −0.79 C/m² for a stretch along (x, y, z) = (0.00, −0.53, 0.85), against −0.16 for one across that. Of the −0.79, −0.02 comes from the electrons with the atoms held, and −0.77 from the atoms' shifts, to which the vibration at 56 cm⁻¹ (58% Ba and 37% F, by kinetic energy) gives −0.71. The harvesting figure e₃₁,f²/ε is up to 5.4 GPa, with the normal along (x, y, z) = (0.00, 0.82, 0.57), where the film's relative permittivity is 12.9.", "In size, the largest longitudinal d is 8.9 pC/N, along c. The largest voltage coefficient g of a plate with electrodes on its faces, which is d over the free crystal's permittivity, both along its normal, is 112 mV m/N, along c. The largest shear coefficient of any cut is 20.8 pC/N in size, with the field along b, and the shear in a plane that contains the field. The hydrostatic coefficient, which is the polarisation that an equal pressure on all sides gives, is 6.5 pC/N in size. For a field along the polar axis, in whichever sense gives the larger result, the least of the three principal strain coefficients is −4.7 pC/N.", "In VASP, the shear k² rests on a strain or a vibration so soft that a small error in the forces would change it by more than a quarter.", "The repeat took the electronic permittivity from our DFT code, so it doesn't test that."], "run_times": {"this_calculation": ["The learned potential PET-OMat, finite-difference Hessian to precondition DFT's relaxation (12 atoms): 11 s on 4 vCPUs (AMD EPYC).", "Our DFT code, r²SCAN DFPT Γ-point phonons, permittivity and Born charges with their ground state (12 atoms, 48 k-points, further k-points of its own for the field's response): 24 s on 16 vCPUs (AMD EPYC)."]}}], "notes_on_the_results": {"notes": ["The longitudinal e is largest in size along c, at −0.66 C/m². Of that, −0.01 comes from the electrons with the atoms held, and −0.65 from the atoms' shifts.", "A plate's most nearly longitudinal thickness vibration has a coupling k² of up to 5.5%, with the plate's normal along c. Along it, the static permittivity with the cell held is 8.3, and the stiffness against stretching is 102 GPa. A shear thickness vibration's k² is too unsure to count as a result, since a small error in the forces would change it by more than a quarter.", "In a film that its substrate holds in the plane, the transverse coefficient e₃₁,f, which is the charge on its faces for a stretch in the plane, is up to 0.82 C/m² in size, with the film's normal along (x, y, z) = (0.00, 0.85, 0.53). With that normal, e₃₁,f is −0.82 C/m² for a stretch along (x, y, z) = (0.00, −0.53, 0.85), against −0.17 for one across that. Of the −0.82, −0.02 comes from the electrons with the atoms held, and −0.80 from the atoms' shifts, to which the vibration at 55 cm⁻¹ (58% Ba and 38% F, by kinetic energy) gives −0.73. The harvesting figure e₃₁,f²/ε is up to 5.7 GPa, with the normal along (x, y, z) = (0.00, 0.82, 0.57), where e₃₁,f is 0.81 C/m² in size and the film's relative permittivity is 13.1.", "In size, the largest longitudinal d is 9.0 pC/N, along c. The largest voltage coefficient g of a plate with electrodes on its faces, which is d over the free crystal's permittivity, both along its normal, is 113 mV m/N, along c. The largest shear coefficient of any cut is 21.9 pC/N in size, with the field along b, and the shear in a plane that contains the field. The hydrostatic coefficient, which is the polarisation that an equal pressure on all sides gives, is 6.5 pC/N in size. For a field along the polar axis, in whichever sense gives the larger result, the least of the three principal strain coefficients is −4.8 pC/N.", "Those oversensitive figures came out as follows: the shear k² 8.1%."]}, "run_times": {"this_property": ["Our DFT code, r²SCAN DFPT Γ-point phonons, permittivity and Born charges with their ground state (12 atoms, 48 k-points, further k-points of its own for the field's response): 18 s on 16 vCPUs (AMD EPYC).", "Our DFT code, r²SCAN single point with Berry-phase polarisation, 7 runs (12 atoms, 180 k-points): 29 to 40 s each on 4 vCPUs (AMD EPYC), summing to 4.0 min.", "Together these used 21 vCPU-minutes."]}}